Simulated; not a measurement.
{"formula": "FeRuS2", "space_group": "P-4m2", "property": "electric field gradients and quadrupole couplings", "method": {"name": "r²SCAN+rVV10", "program": "dft", "known_error": "In our tests on 74 crystals, none a known magnet or with a U, 83 quadrupole couplings lay typically 10% from the measured ones, but small ones can be far off, and in four salts with nearly degenerate d orbitals Fe's Mössbauer splittings were mostly 1.6 to 3 times too large."}, "notes": ["The gradients are for atoms at rest. Vzz is the tensor's principal value of largest size. A coupling is the size of eQVzz/h, for the isotope's tabulated quadrupole moment Q (Stone, IAEA, INDC(NDS)-0833, 2021).", "The gradients are those of the magnetic state, whose order, uneven filling of the orbitals or slight distortion can give a site a gradient or an asymmetry that the structure's symmetry forbids. Where it makes a site's atoms differ, the largest is given. An NQR line leaves out the hyperfine field of that order, which would split it.", "The remaining notes are on the crystal's structure and ground state.", "r²SCAN+rVV10 can give a metal moments that are too large, or that the real one lacks, and can choose the wrong order.", "r²SCAN puts the magnetic metals Cr, Fe and Co too low in energy beside many of their compounds, so this crystal's energy above the hull may be too high."], "caution": "Some of these results are doubtful; see the notes after them.", "values": {"sites": {"Fe": {"Vzz_1e21_V_per_m2": 2.11, "asymmetry": 0.0}, "Ru": {"Vzz_1e21_V_per_m2": 1.4, "asymmetry": 0.0, "isotope": "101Ru", "quadrupole_coupling_size_MHz": 15.6, "highest_NQR_line_MHz": 4.68}, "S": {"Vzz_1e21_V_per_m2": 3.03, "asymmetry": 0.54, "Vzz_axis": "at right angles to c", "isotope": "33S", "quadrupole_coupling_size_MHz": 5.08, "highest_NQR_line_MHz": 2.66}}}, "structure": {"cell": {"a": 3.779, "c": 4.896}, "sites": [["Fe", "1a", 0, 0, 0], ["Ru", "1b", 0.5, 0.5, 0], ["S", "2g", 0, 0.5, 0.2572]], "relaxed_in": "r²SCAN+rVV10", "starting_structure": "a calculated one from the Alexandria database"}, "ground_state": {"method": "r²SCAN+rVV10", "program": "dft", "energy_above_hull_meV_per_atom": 190, "magnetic_order": "antiferromagnetic"}, "notes_on_the_results": {"notes": ["By Löwdin's projections, S's p orbital along the axis of Vzz holds 1.39 electrons, and the two across it 1.50 each on average. These counts move charge from anions to cations, so they compare only between sites with like neighbours, and to about 0.03 electron. In our tests an imbalance of under 0.2 electron followed the gradient poorly.", "At Fe and Ru, a coarser mesh of k-points may change the gradient by up to a quarter, or by 0.04 × 10²¹ V/m² where it is small.", "The remaining notes are on the crystal's structure and ground state.", "The ground state's bands, in r²SCAN+rVV10, touch or overlap only slightly, and that functional can close a real gap."]}, "run_times": {"this_property": ["r²SCAN+rVV10 single point with electric field gradients, 2 runs (8 atoms, spin-polarised): 27 s (1,296 k-points) and 91 s (2,816 k-points) on 16 vCPUs (AMD EPYC).", "r²SCAN+rVV10 single point (8 atoms, 1,568 k-points, spin-polarised): 80 s on 16 vCPUs (AMD EPYC).", "Together these used 53 vCPU-minutes."]}}